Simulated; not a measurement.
{"subject": "Segregation of Cu to the coincidence interface of Rh(111) with O-terminated α-quartz SiO2(0001)", "series": ["Guests at the coincidence interface of Rh(111) with O-terminated α-quartz SiO2(0001), in which the guest changes", "Cu at the interfaces of Rh (fcc), in which the other material or the faces that meet changes"], "method": "Plane-wave PAW r²SCAN, at a cutoff of 540 eV, with no spin–orbit coupling, zero-point energy or entropy. The periodic cell has 160 sites and one guest for every 0.81 nm² of the interface, 9.7 Å from its images. Its size is fixed, and its second interface, whose atoms are held, is 14.8 Å away across the Rh. The learned potential PET-MAD proposed forms at the interface from 41 starts. r²SCAN relaxed 7 of those forms, mostly the likeliest to be lowest. The perfect crystal, in a cell of 108 sites, was searched likewise. The starts had the guest both on sites and in holes, and an atom that it replaces goes to the perfect crystal. A guest beside a vacancy wasn't tried, and a large one may lie lower there. Nor was it tried on the sites of the SiO2 or inside that, where it may lie lower. Relaxations ran to 0.015 eV/Å, looser than the program's default, on 6 k-points with a Gaussian smearing of 0.25 eV. Each energy is a single point on 28 k-points, at a smearing of 0.15 eV, with a search for lower electronic states, extrapolated to no smearing. In those the program solves a few k-points and interpolates to the rest, which isn't its default, and the search's trials take a coarser mesh. The other cells' meshes are about as dense. The other methods are such single points on r²SCAN's lowest structures, scaled to their own volume of Rh: PBEsol (510 eV, lengths × 0.9943) and RPBE (510 eV, lengths × 1.0142). Neighbours are an element's atoms up to 1.25 times as far as its nearest. A segregation energy is a form's energy less that of the guest's lowest form in the perfect crystal, so a negative one means that the interface binds it. Whether the guest would dissolve or precipitate isn't tested.", "known_errors": "In our tests on 6 cases at interfaces, twice the area moved the lowest segregation energy by 0.04 eV on average (8% of the mean size, and at most 0.11 eV), and the change in the work of separation by 0.07 eV on average (8% of the mean size, and at most 0.18 eV). Harder searches on other potentials found a form over 0.05 eV lower, in the bulk or at the interface, in none of 20 random cases, and on the faces in 4 of 20. None of those tests had a compound wire or SiO2. ", "lab_check": "Too few measurements could be compared to pass or fail our segregation energies at interfaces. Against the only one, a loosely measured enthalpy at Al's interface with Al₂O₃, r²SCAN bound the guest too weakly, by 57% of the measured size.", "clean_interface": {"method": "r²SCAN", "surface_cells_of_wire_and_partner": [13, 4], "angle_between_their_shortest_lattice_vectors_deg": 13.9, "wire_strain_percent": 0, "partner_principal_strains_percent": [-1.5, -1.5], "wire_thickness_A": 14.8, "partner_thickness_A": 11.1, "wire_atoms_in_a_full_layer": 13, "wire_atoms_added_at_the_interface": 1, "wires_outer_layers": [{"atoms": 1, "spacing_from_the_partners_first_layer_A": -0.61}, {"atoms": 13, "spacing_from_the_partners_first_layer_A": 1.71}], "pairs_across_the_interface": {"Rh-O": {"shortest_A": 1.97, "within_2.5_A": {"pairs_per_nm2": 20.9, "mean_A": 2.13}}, "Rh-Si": {"shortest_A": 2.73, "within_3.04_A": {"pairs_per_nm2": 3.7, "mean_A": 2.9}}}, "parted_face": "The faces keep the interface's own arrangement or number of atoms, so they aren't both perfect.", "work_of_adhesion_against_a_perfect_face_J_m2": 3.69, "work_of_parting_one_layer_within_the_wire_J_m2": 4.72, "bonds_that_the_partners_bare_face_formed_A": {"O-O": [1.61, 1.61, 1.61, 1.61]}, "found_by": "learned potentials' searches over translations and the number of the wire's atoms, with the lowest forms relaxed in r²SCAN. The orientation and termination were chosen, and the interface was kept sharp."}, "in_the_perfect_crystal": [{"form": "in place of Rh", "r²SCAN": {"site_without_the_guest": {"neighbours": "12 Rh at a mean 2.69 Å", "Voronoi_volume_A3": 13.7}, "guest_to_neighbours_A": {"Rh": [2.68, 2.68, 2.68, 2.68, 2.68, 2.68, 2.68, 2.68, 2.68, 2.68, 2.68, 2.68]}, "guest_Voronoi_volume_A3": 13.6, "largest_move_of_the_host_A": 0.01, "guest_Bader_charge_e": 0.24}}], "at_the_interface": [{"form": "in place of Rh, 0.9 Å from the plane (the roomiest site)", "such_places_per_nm2": 1.23, "r²SCAN": {"site_without_the_guest": {"neighbours": "1 O at a mean 2.27 Å and 9 Rh at a mean 2.69 Å", "Voronoi_volume_A3": 14.9}, "guest_to_neighbours_A": {"Rh": [2.61, 2.63, 2.65, 2.66, 2.66, 2.66, 2.7, 2.71, 2.72], "O": [3.01, 3.19, 3.3, 3.46], "Si": [3.42]}, "guest_Voronoi_volume_A3": 15.9, "largest_move_of_the_host_A": 0.88, "guest_Bader_charge_e": 0.28, "segregation_energy_eV": -0.55}}, {"form": "in place of Rh, 1.0 Å from the plane", "such_places_per_nm2": 1.23, "r²SCAN": {"site_without_the_guest": {"neighbours": "1 O at a mean 2.17 Å and 9 Rh at a mean 2.66 Å", "Voronoi_volume_A3": 13.6}, "guest_to_neighbours_A": {"O": [2.18, 2.69], "Rh": [2.58, 2.61, 2.62, 2.66, 2.66, 2.66, 2.72, 2.75, 2.78], "Si": [2.97]}, "guest_Voronoi_volume_A3": 13.6, "largest_move_of_the_host_A": 0.08, "guest_Bader_charge_e": 0.38, "segregation_energy_eV": -0.48}}, {"form": "in place of Rh, 1.0 Å from the plane", "such_places_per_nm2": 1.23, "r²SCAN": {"site_without_the_guest": {"neighbours": "2 O at a mean 2.42 Å and 9 Rh at a mean 2.67 Å", "Voronoi_volume_A3": 13.4}, "guest_to_neighbours_A": {"O": [2.06, 2.55], "Rh": [2.63, 2.64, 2.66, 2.67, 2.69, 2.69, 2.72, 2.74, 2.75]}, "guest_Voronoi_volume_A3": 13.2, "largest_move_of_the_host_A": 0.09, "guest_Bader_charge_e": 0.45, "segregation_energy_eV": -0.47}}, {"form": "in place of Rh, 0.9 Å from the plane", "such_places_per_nm2": 1.23, "r²SCAN": {"site_without_the_guest": {"neighbours": "1 O at a mean 2.27 Å and 9 Rh at a mean 2.69 Å", "Voronoi_volume_A3": 14.8}, "guest_to_neighbours_A": {"O": [2.27], "Rh": [2.65, 2.66, 2.67, 2.69, 2.71, 2.73, 2.73, 2.74, 2.75]}, "guest_Voronoi_volume_A3": 15.0, "largest_move_of_the_host_A": 0.03, "guest_Bader_charge_e": 0.38, "segregation_energy_eV": -0.38}}, {"form": "interstitial, 1.1 Å from the plane, towards the SiO2", "such_places_per_nm2": 1.23, "r²SCAN": {"nearest_site_of_the_clean_cell_A": 1.58, "guest_to_neighbours_A": {"O": [1.81, 1.87, 2.17], "Rh": [2.45, 2.75, 2.98]}, "guest_Voronoi_volume_A3": 12.2, "largest_move_of_the_host_A": 1.0, "guest_Bader_charge_e": 0.83, "segregation_energy_eV": -0.38}}, {"form": "in place of Rh, 0.9 Å from the plane", "such_places_per_nm2": 1.23, "r²SCAN": {"site_without_the_guest": {"neighbours": "1 O at a mean 2.20 Å and 9 Rh at a mean 2.69 Å", "Voronoi_volume_A3": 14.3}, "guest_to_neighbours_A": {"O": [2.1], "Rh": [2.66, 2.67, 2.68, 2.68, 2.69, 2.76, 2.76, 2.77, 2.78]}, "guest_Voronoi_volume_A3": 14.3, "largest_move_of_the_host_A": 0.05, "guest_Bader_charge_e": 0.43, "segregation_energy_eV": -0.32}}, {"form": "in place of Rh, 0.7 Å from the plane (the tightest site)", "such_places_per_nm2": 1.23, "r²SCAN": {"site_without_the_guest": {"neighbours": "2 O at a mean 2.09 Å and 9 Rh at a mean 2.76 Å", "Voronoi_volume_A3": 13.0}, "guest_to_neighbours_A": {"O": [2.04, 2.09], "Rh": [2.64, 2.71, 2.74, 2.76, 2.76, 2.78, 2.78, 2.79, 2.8]}, "guest_Voronoi_volume_A3": 12.8, "largest_move_of_the_host_A": 0.13, "guest_Bader_charge_e": 0.56, "segregation_energy_eV": -0.24}}], "lowest_form": {"segregation_energy_eV": {"r²SCAN": -0.55, "PBEsol": -0.63, "RPBE": -0.63}, "agreement": "The methods agree on the sign. In r²SCAN, PBEsol and RPBE the interface binds the guest. They span 0.08 eV, or 13% of the largest."}, "cohesion": {"method": "The cell is parted between its two materials by 13 Å of vacuum, with a dipole correction, and relaxed. The change in the work of separation is the guest's energy on the faces less that in its lowest form at the interface (Rice and Wang's measure), so a positive one strengthens it and a negative one embrittles it. This is ideal brittle parting, with no plasticity, and it matters only as far as the guest gathers there. r²SCAN relaxed 6 of the potential's forms on the faces. Some places that would also draw an added Rh atom out of the perfect crystal aren't counted for an added guest. The two materials stay joined at the cell's second interface.", "lab_check": "This sort missed its lab check, of the sign of a guest's effect on adhesion. With the guest in the lowest form that counted on either face, r²SCAN (in some cases r²SCAN+rVV10) had the right sign in 12 of 13 cases where it lowers a measured adhesion, and in 6 of 11 where it raises one (3 of 11 before we found values on oxides' faces unsound, and stopped counting them). With the guest kept on the wire's face those were 9 of 13 and 9 of 11. Most of the measurements are loose, and a bare face can be far more reactive than a real one.", "doubts": ["The bare oxygen-rich face is far more reactive than a real one, and the lowest way of pairing its oxygens wasn't searched for.", "Some of these results are doubtful; see the notes after them."], "with_the_guest_on_the_face_of_the_wire": {"form": "in the outermost plane of the face of Rh, which is only of adatoms, with one Rh site left empty 1.6 Å away", "r²SCAN": {"site_without_the_guest": {"neighbours": "3 Rh at a mean 2.45 Å"}, "guest_off_that_site_A": 1.55, "guest_to_neighbours_A": {"Rh": [2.47, 2.48, 2.48]}, "largest_move_of_the_host_A": 0.11, "guest_Bader_charge_e": 0.18, "change_in_work_function_eV": 0.07, "segregation_energy_eV": -1.08}, "change_in_work_of_separation_eV_per_guest": {"r²SCAN": -0.53, "PBEsol": -0.74, "RPBE": -0.5}, "at_this_coverage": {"r²SCAN": {"J_m2": -0.1, "percent_of_the_clean_work": -2.6}}, "agreement": "The methods agree on the sign. In r²SCAN, PBEsol and RPBE it lowers the work of this parting, which may not be the easiest. They span 0.24 eV, or 32% of the largest."}, "with_the_guest_on_the_face_of_the_other_material": "No value is given. That parting may be the easier one.", "notes_on_the_results": {"doubts": ["In r²SCAN, on the faces, the cell without the guest is magnetic, which may be an artefact.", "So its faces are metastable, and the value of a guest that disturbs them is unsure by up to about 3.2 eV.", "The clean cell has one extra Rh atom in a pocket of the oxide, which the cut leaves as a loosely bound adatom. "]}}, "structure": {"about": "The lowest form at the interface, relaxed in r²SCAN, in Å, from the guest outwards. The interface is normal to z.", "cell": [[9.406, 2.327, 0.0], [-6.718, 6.982, 0.0], [1.248, 0.172, 25.909]], "atoms": "Cu 0.00 0.00 0.00; Rh 1.31 0.76 -2.13; Rh -0.03 -1.57 -2.11; Rh -1.37 0.76 -2.13; Rh -1.35 -2.29 0.06; Rh 1.34 -2.30 0.09; Rh 2.66 -0.05 -0.08; Rh 1.31 2.35 0.23; Rh -2.71 0.02 0.04; Rh -1.34 2.36 0.04; O -0.06 2.41 1.80; O -1.17 -2.19 2.00; O -2.63 0.09 1.99; Si -1.68 -0.90 2.84; O -0.43 -0.04 3.43; Rh 0.00 3.09 -2.08; Rh 2.63 -1.56 -2.18; Rh -2.71 -1.57 -2.09; O 1.82 -2.39 2.28; O 2.75 2.05 1.74; O 2.15 0.14 3.68; O 3.90 -0.23 1.73; Si 3.24 0.90 2.77; Si 0.77 -0.15 4.49; Rh 1.29 -0.78 -4.32; Rh 2.63 3.10 -2.12; Rh -0.04 1.56 -4.32; Rh -2.70 3.05 -2.13; Rh -1.37 -3.89 -2.04; Rh -1.38 -0.77 -4.33; Rh 4.00 0.78 -2.18; Rh 1.31 -3.88 -2.16; Rh 3.98 -2.37 -0.10; Rh -4.02 2.33 -0.03; Si -0.04 3.68 2.84; Rh -4.07 0.75 -2.13; Rh 3.87 -2.11 2.34; O -2.49 -1.46 4.14; Rh 2.65 1.56 -4.32; Rh -0.04 -3.11 -4.30; Rh 5.31 0.04 0.00; Rh -2.72 1.55 -4.33; O -0.79 3.22 4.20; Rh -5.41 0.00 -0.03; O 1.42 4.19 3.29; O 0.72 -1.58 5.24; O -3.21 3.05 3.33; O 0.68 0.97 5.65; O -5.16 2.03 1.64; Rh 1.30 3.87 -4.28; Rh 4.00 -0.78 -4.32; O 4.39 1.50 3.71; Rh 2.65 -3.11 -4.33; Rh -2.71 -3.10 -4.33; Rh -4.06 -0.78 -4.32; Rh -1.37 3.88 -4.35; Rh 5.35 -1.56 -2.18; Si -2.28 2.97 4.72; O -2.47 1.51 5.33; Si -3.95 -1.42 4.78; Si -4.83 3.05 2.84; Rh -0.04 0.00 -6.52; O 5.92 -2.04 2.14; O 2.31 3.06 5.47; O -0.88 -3.69 5.58; Si -0.13 -2.45 6.32; Si 1.40 2.16 6.46; Rh 6.64 -2.23 0.08; Rh 2.64 -0.01 -6.52; Rh 1.30 -2.33 -6.52; Rh 1.30 2.32 -6.53; Rh -1.38 -2.33 -6.52; Rh -1.39 2.32 -6.53; Rh -2.73 -0.01 -6.53; Rh -5.41 1.56 -4.34; Rh -6.71 2.38 0.05; O 4.99 -0.58 5.19; O -3.98 -0.49 6.10; O -1.31 -1.61 7.04; Si -3.30 0.88 6.59; O -5.62 2.55 4.15; O 4.02 -2.88 5.80; O 0.23 3.01 7.16; Rh 3.99 -2.34 -6.52; Rh -4.08 2.31 -6.52; Si 4.55 -1.48 6.46; O 3.36 -0.78 7.29; O 0.87 -2.96 7.47; O 2.38 1.62 7.62; O -2.29 0.65 7.83; Rh 5.33 0.00 -6.52; Rh -5.43 -0.01 -6.52; Si -1.50 -0.67 8.34; O -4.43 1.92 7.00; Si -7.10 2.10 4.62; Rh 1.30 0.76 -8.73; Rh -1.39 0.77 -8.72; Rh -0.04 -1.56 -8.73; O -0.03 -0.35 8.89; Si 3.17 0.43 8.36; Rh 2.65 -1.57 -8.70; Si -0.14 4.13 8.26; Rh -0.05 3.10 -8.72; Rh -2.74 -1.57 -8.74; O 5.81 -1.68 7.45; Rh 3.99 0.76 -8.71; Rh 6.68 -2.33 -6.52; Rh -1.39 -3.90 -8.69; Rh -2.75 3.08 -8.71; Rh 1.29 -3.88 -8.74; Rh -4.08 0.76 -8.72; Rh -6.76 2.33 -6.51; O -2.33 -1.32 9.56; O 2.37 -0.03 9.68; Si -4.92 2.91 8.17; O 3.04 -3.35 8.91; O 4.61 0.95 8.83; O -1.13 3.53 9.37; Si 0.88 -0.34 10.22; Rh 5.32 -1.57 -8.73; Si -3.85 -1.17 10.12; Si -2.57 3.49 10.07; Rh -0.04 1.56 -10.87; Rh -1.39 -0.79 -10.88; Rh 1.31 -0.77 -10.94; O -5.71 2.02 9.24; Rh -6.77 0.76 -8.72; Si 2.34 4.17 10.08; O 1.01 -1.72 11.10; O 0.16 0.73 11.26; O 2.17 2.73 10.76; Rh -2.76 1.56 -10.88; Rh -0.04 -3.10 -10.93; Rh 2.63 1.56 -10.95; O -2.62 2.16 10.96; Rh 3.98 -0.79 -10.87; Rh 1.28 3.88 -10.87; Rh 2.60 -3.10 -10.93; O -4.21 0.19 10.89; Rh -2.73 -3.09 -10.94; Rh -1.41 3.87 -10.95; Rh -4.08 -0.76 -10.95; O 3.98 -2.21 11.10; O -0.28 -4.06 11.33; O 7.88 -2.34 9.05; Rh -5.46 1.55 -10.94; O 5.35 -0.04 11.23; Rh -1.46 0.15 12.84; Rh -0.17 -2.13 12.83; Rh 2.53 -2.19 12.57; Rh 1.23 0.23 12.95; Rh -0.14 2.50 12.86; Rh 2.51 2.50 12.75; Rh -2.84 -2.19 12.85; Rh -2.86 2.42 12.88; Rh 3.92 0.16 12.83; Rh -4.20 0.18 12.84; Rh 5.19 -2.24 12.83; Rh -5.58 2.47 12.85; Rh 7.85 -2.17 12.87"}, "run_times": ["relaxations with the learned potential PET-MAD, which propose the guest's sites, 3 runs (108 to 160 atoms): 116 to 433 s each on 16 vCPUs (AMD EPYC).", "r²SCAN relaxation, 3 runs (108 to 109 atoms): 141 to 303 s each on 8 vCPUs (AMD EPYC, Intel Xeon).", "r²SCAN single point, with a search for lower electronic states, in the DFT code, 2 runs (108 to 160 atoms): 40 to 138 s each on one H100.", "r²SCAN single point, with a search for lower electronic states, in the DFT code, 8 runs (108 to 161 atoms): 883 to 1,664 s each on 16 vCPUs (AMD EPYC, Intel Xeon).", "PBEsol stresses of the perfect crystal, for its lattice, in the DFT code (1 atoms): 6 s on 16 vCPUs (AMD EPYC).", "PBEsol single point, with a search for lower electronic states, in the DFT code (108 atoms): 313 s on 16 vCPUs (AMD EPYC).", "PBEsol single point, with a search for lower electronic states, in the DFT code, 7 runs (108 to 160 atoms): 25 to 66 s each on one H200.", "RPBE stresses of the perfect crystal, for its lattice, in the DFT code (1 atoms): 5 s on 16 vCPUs (AMD EPYC).", "RPBE single point, with a search for lower electronic states, in the DFT code, 5 runs (108 to 160 atoms): 27 to 82 s each on one H200.", "RPBE single point, with a search for lower electronic states, in the DFT code, 3 runs (108 to 160 atoms): 22 to 65 s each on one H100.", "r²SCAN relaxation (160 atoms): 19 s on one H100.", "r²SCAN relaxation, 9 runs (160 to 161 atoms): 237 to 469 s each on 16 vCPUs (AMD EPYC, Intel Xeon).", "r²SCAN single point, with a search for lower electronic states, in the DFT code, 6 runs (160 atoms): 61 to 196 s each on one H200.", "r²SCAN relaxation, 11 runs (160 to 161 atoms): 34 to 94 s each on one H200."]}